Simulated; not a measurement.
{"material": "amorphous SiO₂/largely crystalline HfO₂ with an oxide layer of 75% Sc and 25% Ga", "family": "dipole layers between amorphous silica and largely crystalline hafnia", "design": {"dopant": "Ga", "codopant": "Sc", "share": 75}, "added_cations_1e14_per_cm2": {"Ga": 1.81, "Sc": 5.44}, "method": "Learned potentials made this structure. NEP89 quenched the two films, and PET-MAD relaxed them, and then, with every mass set to 25 u, melted the middle of the stack at 5000 K, held it at 3200 K for 4.5 ps, cooled it to 1400 K in 9 ps and then to 100 K, and relaxed it. r²SCAN at 500 eV (PAW, Γ point, dipole correction) then relaxed it for up to 12 steps, towards 0.12 eV/Å. Atoms tagged 0 stayed where the potentials put them, and those tagged 2 moved as one body. The undoped stacks' and crystalline oxides' values were calculated beforehand in the DFT code, with the same PAW files. A threshold shift is the vacuum step of a blank, which is the same stack with a layer of HfO₂, less this stack's.", "check_against_measurements": "This method missed its check: for six elements, differences between mean shifts were 0.32 V off, where 0.25 was allowed and predicting no change gives 0.44. That supports a large change's direction, and not its size. The other quantities are unchecked. No measured shift was compared for Ga. Measured with Sc alone, in other stacks: −0.05 V for a whole film of its oxide, with fixed charge taken out (Adachi et al., ECS Transactions 11(4), 157, 2007).", "limits": "There is no silicon channel, gate metal or fixed charge, and the layer was put at the interface by hand. The potentials have no explicit long-range electrostatics. PET-MAD's energies favour large dipoles more than r²SCAN's do, so it probably exaggerates differences between layers. The slab's free faces can set its gap. The melt's height is fixed by an assumed volume for each oxide, which the added thickness mostly repeats.", "note": "This is one small glass. Its step scatters from glass to glass by 0.6 to 1.2 V, depending on the layer, so only the mean of many is a prediction. A state's shares are as the DFT code divides it among the atoms, and another division would give other shares.", "zero_of_the_shifts": "The blank only adds HfO₂ to HfO₂, which should shift nothing, yet its vacuum step lies 0.26 ± 0.05 V from that of the stack with no layer, for an unknown cause. So the zero of these shifts is unsure by about that much, and those from the blank were mostly more negative than the measured ones. This layer's mean shift is negative from the blank and positive from the stack with no layer, so the calculation doesn't show which way it moves a threshold.", "threshold_shift_of_all_cells_V": {"mean": -0.206, "standard_error": 0.065, "cells": 125, "mean_from_the_stack_with_no_layer": 0.062}, "r2SCAN": {"vacuum_step_hafnia_less_silica_eV": -0.824, "slab_gap_eV": 4.378, "highest_filled_state_shares": {"O": 0.95, "Si": 0.0, "Hf": 0.02, "Sc": 0.02, "Ga": 0.01}, "lowest_empty_state_shares": {"O": 0.33, "Si": 0.0, "Hf": 0.32, "Sc": 0.34, "Ga": 0.0}, "threshold_shift_V": -0.598, "largest_force_left_eV_per_angstrom": 0.444, "dopants": {"Ga": {"effective_coordination_number": 4.64, "oxygen_bond_angstrom": 1.931, "share_of_its_oxygens_on_Si": 0.5, "share_of_its_oxygens_on_Hf": 0.25}, "Sc": {"effective_coordination_number": 4.87, "oxygen_bond_angstrom": 2.079, "share_of_its_oxygens_on_Si": 0.43, "share_of_its_oxygens_on_Hf": 0.52}}, "Si_O_Si_bridges": 41, "oxygens_on_one_Si": 14, "O_O_bonds": 0}, "structure_from_the_learned_potentials": {"cell_angstrom": [10.5, 10.5, 29.0], "elements": "O O Si O O O O O O Si Si O Si Si Si O O O Si O O O Si O O O Si Si O O Si O O O Si O Si O O Si O O O O O Si O Si O Si Si O O Si Si Si O O O O O Si O O O O Si Si O O O O Hf Hf O Hf O O Hf O Hf O O Hf Hf O Hf O Hf O O O O O O Hf O O O O O Hf O Hf O O Hf Hf O O Hf O O O O O O O O O Hf O O O O Hf O O Hf Hf Hf O O Hf O Hf Hf O O O O O Hf O O Sc O Sc O O Sc Sc O Sc Ga O Sc Ga O O O O O O", "tags": "10000100011111010100010000011110100100011101110110011100100100010010101011121212111122212122221111112211112121212221212212112212111122222222112211111111111111111111", "positions_angstrom": [[5.199, 4.356, 10.324], [2.27, 1.735, 8.553], [4.449, 5.534, 6.356], [8.019, 7.15, 5.363], [8.524, 3.012, 6.587], [9.612, 7.123, 12.838], [5.318, 6.712, 5.615], [0.569, 9.319, 8.803], [6.514, 10.289, 7.853], [2.761, 0.723, 9.745], [2.143, 9.072, 11.58], [5.806, 8.738, 9.901], [1.689, 4.216, 12.002], [2.284, 0.201, 13.973], [6.81, 8.898, 8.671], [6.113, 9.592, 15.514], [5.598, 1.404, 5.99], [8.336, 9.034, 9.29], [6.651, 0.181, 6.255], [6.735, 7.722, 7.561], [9.37, 0.597, 8.007], [3.39, 1.075, 13.193], [8.494, 4.187, 7.7], [1.124, 5.967, 8.478], [9.398, 8.479, 7.054], [2.342, 7.92, 7.332], [1.857, 1.486, 6.965], [0.234, 4.822, 9.421], [3.912, 1.48, 10.569], [3.121, 4.546, 15.516], [9.404, 4.837, 16.286], [7.057, 4.287, 8.4], [5.832, 5.089, 12.811], [2.818, 5.676, 6.261], [5.484, 4.293, 8.745], [8.45, 7.947, 17.863], [4.62, 2.615, 6.488], [8.17, 0.663, 5.818], [8.886, 5.684, 7.284], [5.303, 8.867, 11.44], [1.986, 9.292, 13.19], [1.358, 5.797, 12.498], [1.88, 10.378, 6.733], [3.68, 8.57, 11.388], [1.285, 4.031, 10.411], [0.17, 6.732, 11.729], [4.791, 5.529, 7.951], [4.438, 4.271, 16.406], [6.193, 7.946, 12.381], [1.972, 9.331, 7.967], [1.638, 6.504, 7.012], [10.023, 5.853, 10.495], [0.862, 0.824, 14.38], [4.942, 4.121, 11.913], [9.27, 1.555, 6.683], [6.573, 7.714, 5.941], [1.049, 7.973, 11.142], [0.367, 1.914, 6.406], [4.869, 4.063, 5.756], [5.38, 2.592, 12.359], [4.868, 2.918, 8.089], [9.285, 6.987, 6.402], [3.149, 9.836, 8.959], [8.429, 4.651, 15.003], [9.59, 3.572, 8.728], [6.321, 9.27, 5.468], [4.55, 1.241, 12.05], [9.541, 9.507, 8.31], [1.825, 0.051, 10.928], [3.066, 2.214, 6.168], [3.314, 4.208, 12.193], [0.346, 6.641, 6.01], [4.874, 4.615, 19.547], [8.264, 4.189, 19.536], [8.327, 2.478, 18.324], [3.069, 0.761, 22.1], [6.618, 0.451, 19.97], [8.319, 9.852, 21.621], [4.786, 9.564, 19.536], [6.568, 7.448, 23.634], [10.272, 1.955, 18.117], [10.02, 8.447, 19.817], [8.772, 5.152, 17.781], [6.457, 1.624, 18.106], [10.068, 6.008, 22.111], [3.065, 4.634, 23.585], [8.322, 3.344, 23.207], [3.021, 8.501, 19.393], [4.82, 8.595, 23.205], [6.422, 8.469, 19.26], [1.32, 7.124, 21.819], [4.817, 1.879, 21.814], [4.819, 7.127, 21.816], [3.067, 9.885, 23.568], [9.32, 9.137, 15.268], [8.225, 9.484, 19.465], [3.261, 3.254, 19.786], [9.99, 0.487, 19.693], [1.434, 0.488, 17.891], [10.023, 5.771, 19.997], [10.067, 7.447, 23.634], [3.069, 6.008, 22.111], [2.972, 0.487, 20.015], [1.424, 4.389, 19.548], [4.709, 0.452, 18.102], [1.334, 5.787, 18.092], [6.568, 6.011, 22.108], [3.082, 1.772, 18.417], [10.073, 2.194, 23.628], [6.3, 3.2, 19.405], [8.319, 8.598, 23.206], [4.409, 5.441, 17.637], [8.324, 4.603, 21.628], [1.323, 1.878, 21.809], [1.314, 9.85, 21.621], [10.258, 3.468, 16.302], [6.571, 9.89, 23.577], [3.137, 5.84, 19.941], [4.824, 9.851, 21.622], [10.074, 4.636, 23.585], [1.198, 9.639, 19.464], [3.069, 2.191, 23.634], [6.617, 5.619, 19.984], [6.991, 7.112, 15.211], [4.814, 4.6, 21.629], [4.818, 3.344, 23.209], [1.533, 2.999, 18.032], [6.569, 4.637, 23.579], [2.946, 7.022, 17.972], [6.686, 8.358, 16.966], [10.092, 6.945, 18.337], [7.546, 10.286, 17.627], [8.317, 7.127, 21.817], [10.071, 0.759, 22.101], [6.569, 2.197, 23.63], [1.319, 8.594, 23.206], [6.569, 0.762, 22.102], [3.071, 7.444, 23.637], [10.068, 9.888, 23.576], [8.32, 1.878, 21.814], [0.956, 8.441, 17.748], [4.478, 2.912, 17.352], [1.322, 3.343, 23.207], [1.319, 4.599, 21.626], [5.457, 10.412, 12.006], [2.59, 6.113, 14.529], [2.765, 10.184, 15.441], [0.543, 9.926, 16.124], [8.329, 1.986, 14.177], [10.175, 3.309, 19.726], [7.942, 0.328, 15.499], [10.243, 2.487, 14.47], [5.74, 4.336, 15.481], [8.954, 7.299, 14.665], [7.158, 3.275, 14.992], [4.693, 8.178, 17.347], [4.14, 8.738, 15.458], [5.919, 6.689, 13.678], [4.206, 7.163, 14.156], [10.128, 6.29, 16.022], [9.74, 0.895, 16.439], [2.554, 7.381, 16.014], [6.772, 1.88, 16.16], [0.848, 3.318, 13.015]]}, "structure_after_r2SCAN": {"cell_angstrom": [10.5, 10.5, 29.0], "elements": "O O Si O O O O O O Si Si O Si Si Si O O O Si O O O Si O O O Si Si O O Si O O O Si O Si O O Si O O O O O Si O Si O Si Si O O Si Si Si O O O O O Si O O O O Si Si O O O O Hf Hf O Hf O O Hf O Hf O O Hf Hf O Hf O Hf O O O O O O Hf O O O O O Hf O Hf O O Hf Hf O O Hf O O O O O O O O O Hf O O O O Hf O O Hf Hf Hf O O Hf O Hf Hf O O O O O Hf O O Sc O Sc O O Sc Sc O Sc Ga O Sc Ga O O O O O O", "tags": "10000100011111010100010000011110100100011101110110011100100100010010101011121212111122212122221111112211112121212221212212112212111122222222112211111111111111111111", "positions_angstrom": [[5.191, 4.347, 10.31], [2.27, 1.735, 8.553], [4.449, 5.534, 6.356], [8.019, 7.15, 5.363], [8.524, 3.012, 6.587], [9.526, 7.295, 12.614], [5.318, 6.712, 5.615], [0.569, 9.319, 8.803], [6.514, 10.289, 7.853], [2.774, 0.724, 9.723], [2.169, 9.057, 11.514], [5.855, 8.737, 9.946], [1.601, 4.225, 11.897], [1.959, 0.423, 13.736], [6.81, 8.898, 8.671], [5.536, 9.898, 15.05], [5.598, 1.404, 5.99], [8.337, 9.036, 9.282], [6.651, 0.181, 6.255], [6.735, 7.722, 7.561], [9.37, 0.597, 8.007], [3.176, 1.234, 13.041], [8.494, 4.187, 7.7], [1.124, 5.967, 8.478], [9.398, 8.479, 7.054], [2.342, 7.92, 7.332], [1.857, 1.486, 6.965], [0.2, 4.824, 9.362], [3.98, 1.437, 10.49], [2.603, 4.728, 15.156], [8.803, 5.268, 15.757], [7.057, 4.287, 8.4], [5.765, 4.932, 12.815], [2.818, 5.676, 6.261], [5.484, 4.293, 8.745], [7.94, 8.481, 17.432], [4.62, 2.615, 6.488], [8.17, 0.663, 5.818], [8.886, 5.684, 7.284], [5.274, 8.76, 11.476], [2.085, 9.36, 13.131], [1.227, 5.819, 12.315], [1.88, 10.378, 6.733], [3.659, 8.472, 11.292], [1.254, 4.027, 10.306], [0.078, 6.798, 11.562], [4.791, 5.529, 7.951], [3.929, 4.691, 16.049], [6.079, 7.762, 12.434], [1.972, 9.331, 7.967], [1.638, 6.504, 7.012], [9.94, 5.883, 10.36], [0.427, 0.863, 13.822], [4.834, 4.039, 11.851], [9.27, 1.555, 6.683], [6.573, 7.714, 5.941], [1.048, 8.006, 11.057], [0.367, 1.914, 6.406], [4.869, 4.063, 5.756], [5.305, 2.537, 12.342], [4.868, 2.918, 8.089], [9.285, 6.987, 6.402], [3.149, 9.836, 8.959], [7.826, 5.106, 14.479], [9.59, 3.572, 8.728], [6.321, 9.27, 5.468], [4.463, 1.192, 12.029], [9.541, 9.507, 8.31], [1.845, 0.06, 10.907], [3.066, 2.214, 6.168], [3.224, 4.178, 12.063], [0.346, 6.641, 6.01], [4.313, 4.958, 19.061], [7.682, 4.615, 19.022], [7.752, 2.945, 17.727], [2.476, 1.176, 21.594], [6.036, 0.894, 19.456], [7.726, 10.268, 21.115], [4.226, 9.992, 19.032], [5.975, 7.863, 23.128], [9.693, 2.384, 17.599], [9.481, 8.857, 19.371], [8.196, 5.589, 17.268], [5.892, 2.079, 17.57], [9.476, 6.424, 21.605], [2.472, 5.05, 23.079], [7.729, 3.759, 22.701], [2.434, 8.932, 18.995], [4.227, 9.011, 22.699], [5.884, 8.925, 18.808], [0.727, 7.54, 21.313], [4.224, 2.295, 21.308], [4.226, 7.542, 21.31], [2.474, 10.3, 23.062], [8.748, 9.528, 14.791], [7.697, 9.946, 18.988], [2.658, 3.641, 19.295], [9.381, 0.911, 19.18], [0.822, 0.894, 17.428], [9.403, 6.175, 19.495], [9.474, 7.862, 23.128], [2.476, 6.423, 21.605], [2.389, 0.92, 19.51], [0.848, 4.782, 19.042], [4.149, 0.882, 17.607], [0.754, 6.194, 17.616], [5.975, 6.426, 21.602], [2.507, 2.158, 17.922], [9.48, 2.61, 23.122], [5.786, 3.585, 18.985], [7.726, 9.014, 22.7], [3.81, 5.876, 17.212], [7.731, 5.018, 21.122], [0.73, 2.294, 21.303], [0.721, 10.266, 21.115], [9.664, 3.899, 15.784], [5.978, 10.306, 23.071], [2.554, 6.24, 19.453], [4.231, 10.267, 21.116], [9.481, 5.052, 23.079], [0.625, 10.044, 18.994], [2.476, 2.606, 23.128], [6.019, 6.03, 19.464], [6.541, 7.388, 15.16], [4.221, 5.016, 21.122], [4.225, 3.759, 22.703], [0.962, 3.403, 17.514], [5.976, 5.053, 23.073], [2.368, 7.458, 17.594], [6.126, 8.781, 16.585], [9.505, 7.353, 17.849], [7.012, 10.78, 17.115], [7.724, 7.543, 21.311], [9.478, 1.175, 21.595], [5.976, 2.612, 23.124], [0.726, 9.01, 22.699], [5.976, 1.177, 21.596], [2.478, 7.86, 23.131], [9.475, 10.304, 23.07], [7.727, 2.294, 21.308], [0.416, 8.828, 17.291], [4.051, 3.367, 17.024], [0.729, 3.759, 22.701], [0.726, 5.015, 21.12], [5.307, 10.314, 12.091], [2.05, 6.35, 14.284], [2.296, 10.572, 15.278], [0.032, 10.245, 15.691], [7.898, 2.337, 13.709], [9.591, 3.71, 19.205], [7.383, 0.73, 15.025], [9.799, 2.621, 14.134], [5.284, 4.885, 15.209], [8.349, 7.724, 14.165], [6.598, 3.681, 14.327], [4.108, 8.588, 16.967], [3.598, 8.989, 15.006], [5.517, 6.508, 13.831], [3.808, 7.173, 13.955], [9.54, 6.725, 15.537], [9.284, 1.324, 15.844], [2.0, 7.761, 15.607], [6.155, 2.318, 15.561], [0.695, 3.372, 12.861]]}, "run_times": ["melt and quench of 2 cells with the learned potential PET-MAD, 64 runs (164 atoms): 4,152 to 5,146 s each on 4 vCPUs (AMD EPYC).", "r²SCAN relaxation, 127 runs (164 atoms): 97 to 1,127 s each on 16 vCPUs (AMD EPYC, Intel Xeon).", "HSE06 single point, 4 runs (164 atoms): 407 to 981 s each on 16 vCPUs (AMD EPYC, Intel Xeon)."]}